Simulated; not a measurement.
{"material": "InP₃ on GaN(0001)", "family": "contacts to nitride semiconductors", "design": {"semiconductor": "GaN", "face": "(0001)", "contact": "InP3"}, "name": "InP₃ on GaN(0001)", "semiconductor": "GaN", "semiconductor_face": "(0001)", "contact": "InP3", "contact_structure": "relaxed from COD 1536650", "contact_space_group": "R-3m", "spin": "none, so any magnetic order is left out", "terminating_element": null, "segregated_element": null, "method": "Periodic cells of alternating semiconductor and contact, each with two interfaces and its own orientation of the contact, which takes the strain. The learned potential PET-MAD chose each cell's endings and arrangement. Our DFT code then relaxed all but the semiconductor's middle in r²SCAN (with that build's own PAW datasets, at 510 eV). That build's own runs of the bulk crystals set its energies and levels against tables of the crystals' lattices, energies of formation and HSE06 band edges. Those tables and the comparison with measurements were made beforehand, with older builds of our DFT code. The potential searched the cell twice, on slabs with 6 and with 12 Å of the contact, and the first structure was kept unless the second was over 0.02 J/m² lower by that potential. A barrier joins r²SCAN's Fermi level to the bulk's HSE06 band edges through the electrostatic potential in that middle, with spin–orbit coupling in the valence edge. It is the named face's, and the interface energy is the mean of that face's and the opposite one's. The interface energy is against the bulk semiconductor and the strained contact, whose strain energy is the learned potential's, at the chemical potentials given, which are in the middle of any range that is left free, and against the pure element for any added atoms. That with no reservoir has each cell at the potentials that favour it least, of those that the two crystals allow. A relaxation has settled once its forces are under 0.12 eV/Å and the next step promises under 0.03 eV, or once they are under 0.35 eV/Å and two steps have gained under 0.03 eV.", "check_against_measurements": {"summary": "This method failed its comparison with measurements on such contacts. Against published electron barriers of 13 contacts on GaN and AlN, it was 1.16 eV off (root mean square), though studies of n-type and p-type layers differ by more than that among themselves. Within one study, the difference between two contacts was 1.00 eV off, which is worse than the 0.42 eV of predicting none. AlGaN₂, BN, most compounds and interface energies are unchecked. That comparison came before the search was made to favour stoichiometric faces, and a rerun of most of its cases was still worse than predicting none. The calculated gaps of GaN and AlN are 3.15 and 5.61 eV, against a measured 3.43 (Liu et al., MRS Proceedings) and 6.02 (Physical Review B 82, 075208, 2010). So these values are this method's, and aren't known to be a real contact's.", "properties": {}}, "notes": ["with one cell, the barrier is that of the arrangement found, and another search could give a different one", "on this polar face the barrier is rough, as the potential's slope in the semiconductor's middle is followed in a straight line to the face", "every interface is clean and at 0 K; the search lets the outer 3 to 4 Å of each crystal mix, which for a reactive metal can take up most or all of the contact, as that may be only 11 Å thick", "the search is short and can miss the lowest arrangement, and the barriers have no image lowering or band bending", "the k-mesh is shifted to leave out the zone's centre, so states at a band's very edge aren't sampled; a negative barrier means that the Fermi level lies in the band, and its size is rough", "VASP supplied the band edges' small steps from the k-mesh to the true extrema, and the spin–orbit shift", "in choosing the cells, any more or less N than a stoichiometric face has was priced at whichever end of the semiconductor's range of chemical potentials favours it least", "the search could add or remove outer atoms, so the element that meets the contact needn't be the one that usually ends this face"], "electron_barrier_eV": 0.36, "hole_barrier_eV": 2.8, "hse06_band_gap_eV": 3.15, "interface_energy_J_per_m2": 1.42, "interface_energy_with_no_reservoir_J_per_m2": 1.43, "values_are": "means over the cells", "cells_without_a_result": 0, "barrier_standard_error_eV": 0.27, "barrier_standard_error_is": "from the 0.27 eV by which such a contact's cells usually scatter", "chemical_potentials_against_the_elements_eV": {"Ga": -0.65, "N": -0.65, "In": -0.29, "P": -0.1}, "cells": [{"contact_face": "(21-31)", "contact_strains_percent": [5.9, -2.9], "area_angstrom2": 70.4, "formula": "Ga72In12N72P37", "electron_barrier_eV": 0.36, "hole_barrier_eV": 2.8, "interface_energy_J_per_m2": 1.42, "rough_electron_barrier_at_the_opposite_face_eV": 1.04, "k_mesh": [6, 2, 1], "largest_force_eV_per_angstrom": 0.106, "relaxation_settled": true, "thickest_mixed_layer_angstrom": 0.0, "contact_atoms": 49, "contact_atoms_over_3.6_angstrom_from_the_semiconductors": 32, "structure_from_the_learned_potential": {"lattice_angstrom": [[0.0, 5.523, 0.0], [-12.754, -0.0, 0.0], [-5.522, -1.051, 38.209]], "species": ["P", "P", "In", "P", "P", "P", "In", "In", "P", "P", "P", "P", "N", "N", "N", "N", "N", "N", "N", "N", "Ga", "Ga", "Ga", "Ga", "Ga", "Ga", "Ga", "Ga", "N", "N", "N", "N", "N", "N", "N", "N", "Ga", "Ga", "Ga", "Ga", "Ga", "Ga", "Ga", "Ga", "N", "N", "N", "N", "N", "N", "N", "N", "Ga", "Ga", "Ga", "Ga", "Ga", "Ga", "Ga", "Ga", "N", "N", "N", "N", "N", "N", "N", "N", "Ga", "Ga", "Ga", "Ga", "Ga", "Ga", "Ga", "Ga", "N", "N", "N", "N", "N", "N", "N", "N", "Ga", "Ga", "Ga", "Ga", "Ga", "Ga", "Ga", "Ga", "N", "N", "N", "N", "N", "N", "N", "N", "Ga", "Ga", "Ga", "Ga", "Ga", "Ga", "Ga", "Ga", "N", "N", "N", "N", "N", "N", "N", "N", "Ga", "Ga", "Ga", "Ga", "Ga", "Ga", "Ga", "Ga", "N", "N", "N", "N", "N", "N", "N", "N", "Ga", "Ga", "Ga", "Ga", "Ga", "Ga", "Ga", "Ga", "N", "N", "Ga", "N", "N", "N", "N", "N", "N", "Ga", "Ga", "Ga", "Ga", "Ga", "Ga", "Ga", "P", "P", "P", "P", "P", "In", "P", "P", "In", "P", "In", "P", "P", "P", "P", "In", "P", "P", "In", "P", "P", "P", "P", "In", "P", "P", "In", "P", "P", "P", "P", "In", "P", "P", "In", "P", "P"], "cartesian_positions_angstrom": [[-11.614, 5.043, -14.897], [-11.846, 2.832, -14.853], [-5.018, 2.844, -14.518], [-5.732, 0.123, -14.242], [-2.706, 3.963, -13.702], [-9.049, 2.731, -13.618], [-9.548, 5.392, -13.105], [-0.609, 2.794, -12.663], [-6.948, 0.362, -12.431], [-7.298, 2.639, -12.367], [-2.749, 0.224, -12.411], [-0.437, 0.115, -12.299], [-6.406, 0.043, -10.818], [-9.624, 5.502, -10.821], [-7.88, 2.73, -10.731], [-3.137, 5.5, -10.718], [-11.226, 2.755, -10.72], [-4.756, 2.729, -10.668], [-0.085, 0.042, -10.599], [-1.516, 2.762, -10.6], [-9.649, 1.829, -10.186], [-4.775, 4.531, -10.177], [-8.046, 4.613, -10.097], [-11.171, 4.55, -10.11], [-3.166, 1.905, -10.087], [-6.243, 1.862, -9.952], [-1.61, 4.539, -9.921], [-12.71, 1.88, -9.904], [-7.972, 4.599, -8.162], [-9.552, 1.844, -8.187], [-4.79, 4.627, -8.178], [-11.163, 4.612, -8.132], [-3.172, 1.838, -8.105], [-6.378, 1.829, -8.057], [-1.604, 4.599, -8.015], [-12.74, 1.832, -7.995], [-9.571, 0.016, -7.497], [-4.76, 2.781, -7.481], [-11.126, 2.773, -7.465], [-7.987, 2.756, -7.483], [-6.375, 5.504, -7.465], [-3.213, 0.016, -7.45], [-12.738, 5.509, -7.414], [-1.598, 2.743, -7.409], [-9.56, 0.004, -5.539], [-11.142, 2.765, -5.512], [-6.38, -0.007, -5.521], [-7.974, 2.765, -5.532], [-3.2, 0.001, -5.505], [-4.781, 2.769, -5.525], [0.007, -0.008, -5.48], [-1.596, 2.757, -5.476], [-11.147, 4.601, -4.864], [0.012, 1.843, -4.864], [-7.975, 4.602, -4.872], [-9.559, 1.84, -4.868], [-4.786, 4.601, -4.863], [-6.376, 1.844, -4.88], [-1.599, 4.604, -4.86], [-3.195, 1.841, -4.86], [-11.16, 4.602, -2.917], [-0.0, 1.841, -2.917], [-7.971, 4.602, -2.917], [-9.565, 1.841, -2.917], [-4.783, 4.602, -2.917], [-6.377, 1.841, -2.917], [-1.594, 4.602, -2.917], [-3.188, 1.841, -2.917], [-9.565, -0.0, -2.277], [-11.16, 2.761, -2.277], [-6.377, -0.0, -2.277], [-7.971, 2.761, -2.277], [-3.188, -0.0, -2.277], [-4.783, 2.761, -2.277], [0.0, 0.0, -2.277], [-1.594, 2.761, -2.277], [-9.565, -0.0, -0.32], [-11.16, 2.761, -0.32], [-6.377, -0.0, -0.32], [-7.971, 2.761, -0.32], [-3.188, -0.0, -0.32], [-4.783, 2.761, -0.32], [0.0, 0.0, -0.32], [-1.594, 2.761, -0.32], [-11.16, 4.602, 0.32], [-0.0, 1.841, 0.32], [-7.971, 4.602, 0.32], [-9.565, 1.841, 0.32], [-4.783, 4.602, 0.32], [-6.377, 1.841, 0.32], [-1.594, 4.602, 0.32], [-3.188, 1.841, 0.32], [-11.16, 4.602, 2.277], [-0.0, 1.841, 2.277], [-7.971, 4.602, 2.277], [-9.565, 1.841, 2.277], [-4.783, 4.602, 2.277], [-6.377, 1.841, 2.277], [-1.594, 4.602, 2.277], [-3.188, 1.841, 2.277], [-9.565, -0.0, 2.917], [-11.16, 2.761, 2.917], [-6.377, -0.0, 2.917], [-7.971, 2.761, 2.917], [-3.188, -0.0, 2.917], [-4.783, 2.761, 2.917], [0.0, 0.0, 2.917], [-1.594, 2.761, 2.917], [-9.57, 0.003, 4.885], [-11.157, 2.765, 4.89], [-6.387, -0.004, 4.886], [-7.979, 2.76, 4.893], [-3.193, -0.005, 4.891], [-4.788, 2.755, 4.877], [0.014, 0.007, 4.887], [-1.584, 2.756, 4.882], [-11.152, 4.6, 5.519], [0.014, 1.844, 5.519], [-7.988, 4.604, 5.502], [-9.576, 1.836, 5.516], [-4.798, 4.591, 5.48], [-6.384, 1.839, 5.484], [-1.576, 4.602, 5.474], [-3.185, 1.85, 5.472], [-1.573, 4.61, 7.437], [-3.189, 1.856, 7.449], [-6.38, 1.834, 7.466], [-7.995, 4.608, 7.483], [-11.145, 4.598, 7.502], [-9.575, 1.83, 7.5], [-12.736, 1.852, 7.511], [-4.815, 4.572, 7.476], [-3.187, -0.006, 7.945], [-4.79, 2.722, 8.062], [-6.409, 0.003, 8.049], [-1.59, 2.782, 8.058], [-12.735, -0.002, 8.089], [-7.98, 2.76, 8.058], [-11.137, 2.777, 8.151], [-9.577, 0.004, 8.154], [-3.24, -0.017, 9.879], [-1.615, 2.818, 10.037], [-4.789, 4.578, 10.379], [-7.956, 2.768, 9.995], [-12.738, 0.003, 10.062], [-6.381, 0.004, 10.074], [-9.56, 5.53, 10.171], [-11.11, 2.795, 10.186], [-4.788, 2.701, 10.202], [-1.634, 4.685, 10.624], [-3.129, 1.772, 10.636], [-12.746, 1.87, 10.626], [-6.444, 1.819, 10.746], [-7.952, 4.577, 10.702], [-9.506, 1.858, 10.777], [-11.168, 4.645, 10.863], [-2.384, 0.519, 12.627], [-0.59, 1.76, 12.848], [-8.019, 1.869, 12.783], [-7.685, 4.03, 13.012], [-11.302, 4.714, 13.357], [-1.019, 4.075, 13.716], [-11.639, 1.258, 14.056], [-5.634, 4.062, 13.921], [-4.92, 1.242, 14.211], [-8.615, 1.511, 14.964], [-9.209, 4.305, 15.252], [-2.508, 3.823, 15.733], [-2.732, 1.619, 15.734], [-6.414, 3.915, 16.029], [-6.775, 1.719, 16.16], [-0.016, 1.135, 16.548], [-0.614, 3.999, 16.864], [-3.621, 1.499, 17.727], [-4.308, 4.353, 17.775], [-10.317, 3.976, 17.705], [-10.512, 1.757, 17.889], [-1.497, 3.869, 18.871], [-1.727, 1.651, 18.881], [-7.837, 1.332, 18.731], [-8.435, 4.155, 18.872], [-11.373, 1.62, 19.93], [-11.995, 4.45, 20.26], [-5.351, 3.927, 20.168], [-5.544, 1.693, 20.134], [-9.282, 4.006, 20.91], [-9.532, 1.809, 21.131], [-2.796, 1.326, 21.271], [-3.454, 4.151, 21.319], [-6.446, 1.494, 22.134], [-7.092, 4.28, 22.448], [-0.36, 4.274, 22.721], [-0.578, 2.027, 22.77]]}, "structure_relaxed_in_r2scan": {"lattice_angstrom": [[0.0, 5.523, 0.0], [-12.754, 0.0, 0.0], [-5.577, -1.121, 38.167]], "species": ["P", "P", "In", "P", "P", "P", "In", "In", "P", "P", "P", "P", "N", "N", "N", "N", "N", "N", "N", "N", "Ga", "Ga", "Ga", "Ga", "Ga", "Ga", "Ga", "Ga", "N", "N", "N", "N", "N", "N", "N", "N", "Ga", "Ga", "Ga", "Ga", "Ga", "Ga", "Ga", "Ga", "N", "N", "N", "N", "N", "N", "N", "N", "Ga", "Ga", "Ga", "Ga", "Ga", "Ga", "Ga", "Ga", "N", "N", "N", "N", "N", "N", "N", "N", "Ga", "Ga", "Ga", "Ga", "Ga", "Ga", "Ga", "Ga", "N", "N", "N", "N", "N", "N", "N", "N", "Ga", "Ga", "Ga", "Ga", "Ga", "Ga", "Ga", "Ga", "N", "N", "N", "N", "N", "N", "N", "N", "Ga", "Ga", "Ga", "Ga", "Ga", "Ga", "Ga", "Ga", "N", "N", "N", "N", "N", "N", "N", "N", "Ga", "Ga", "Ga", "Ga", "Ga", "Ga", "Ga", "Ga", "N", "N", "N", "N", "N", "N", "N", "N", "Ga", "Ga", "Ga", "Ga", "Ga", "Ga", "Ga", "Ga", "N", "N", "Ga", "N", "N", "N", "N", "N", "N", "Ga", "Ga", "Ga", "Ga", "Ga", "Ga", "Ga", "P", "P", "P", "P", "P", "In", "P", "P", "In", "P", "In", "P", "P", "P", "P", "In", "P", "P", "In", "P", "P", "P", "P", "In", "P", "P", "In", "P", "P", "P", "P", "In", "P", "P", "In", "P", "P"], "cartesian_positions_angstrom": [[-11.662, 5.066, -14.909], [-11.901, 2.824, -14.893], [-5.057, 2.863, -14.606], [-5.75, 0.135, -14.275], [-2.77, 3.888, -13.659], [-9.104, 2.723, -13.595], [-9.588, 5.391, -13.138], [-0.632, 2.764, -12.685], [-6.957, 0.342, -12.443], [-7.326, 2.632, -12.377], [-2.754, 0.167, -12.423], [-0.438, 0.085, -12.305], [-6.412, 0.041, -10.812], [-9.627, 5.498, -10.816], [-7.889, 2.732, -10.728], [-3.129, 5.498, -10.712], [-11.229, 2.749, -10.701], [-4.757, 2.735, -10.646], [-0.093, 0.029, -10.588], [-1.517, 2.759, -10.595], [-9.654, 1.825, -10.19], [-4.772, 4.54, -10.18], [-8.05, 4.616, -10.103], [-11.178, 4.548, -10.119], [-3.165, 1.899, -10.1], [-6.256, 1.866, -9.964], [-1.61, 4.528, -9.912], [-12.718, 1.871, -9.907], [-7.977, 4.601, -8.16], [-9.556, 1.842, -8.177], [-4.793, 4.63, -8.172], [-11.167, 4.612, -8.125], [-3.172, 1.836, -8.1], [-6.38, 1.831, -8.057], [-1.604, 4.594, -8.001], [-12.743, 1.83, -7.987], [-9.575, 0.015, -7.501], [-4.762, 2.78, -7.495], [-11.13, 2.771, -7.471], [-7.988, 2.755, -7.488], [-6.378, 5.506, -7.471], [-3.214, 0.014, -7.452], [-12.741, 5.507, -7.415], [-1.6, 2.739, -7.41], [-9.561, 0.004, -5.534], [-11.144, 2.764, -5.509], [-6.382, -0.006, -5.518], [-7.974, 2.766, -5.528], [-3.201, 0.0, -5.498], [-4.782, 2.769, -5.526], [0.006, -0.009, -5.474], [-1.597, 2.755, -5.469], [-11.148, 4.6, -4.869], [0.01, 1.842, -4.869], [-7.976, 4.603, -4.877], [-9.56, 1.84, -4.875], [-4.788, 4.6, -4.869], [-6.376, 1.844, -4.888], [-1.6, 4.603, -4.865], [-3.198, 1.841, -4.866], [-11.16, 4.602, -2.917], [0.0, 1.841, -2.917], [-7.971, 4.602, -2.917], [-9.565, 1.841, -2.917], [-4.783, 4.602, -2.917], [-6.377, 1.841, -2.917], [-1.594, 4.602, -2.917], [-3.188, 1.841, -2.917], [-9.565, 0.0, -2.277], [-11.16, 2.761, -2.277], [-6.377, 0.0, -2.277], [-7.971, 2.761, -2.277], [-3.188, 0.0, -2.277], [-4.783, 2.761, -2.277], [0.0, 0.0, -2.277], [-1.594, 2.761, -2.277], [-9.565, 0.0, -0.32], [-11.16, 2.761, -0.32], [-6.377, 0.0, -0.32], [-7.971, 2.761, -0.32], [-3.188, 0.0, -0.32], [-4.783, 2.761, -0.32], [0.0, 0.0, -0.32], [-1.594, 2.761, -0.32], [-11.16, 4.602, 0.32], [0.0, 1.841, 0.32], [-7.971, 4.602, 0.32], [-9.565, 1.841, 0.32], [-4.783, 4.602, 0.32], [-6.377, 1.841, 0.32], [-1.594, 4.602, 0.32], [-3.188, 1.841, 0.32], [-11.16, 4.602, 2.277], [0.0, 1.841, 2.277], [-7.971, 4.602, 2.277], [-9.565, 1.841, 2.277], [-4.783, 4.602, 2.277], [-6.377, 1.841, 2.277], [-1.594, 4.602, 2.277], [-3.188, 1.841, 2.277], [-9.565, 0.0, 2.917], [-11.16, 2.761, 2.917], [-6.377, 0.0, 2.917], [-7.971, 2.761, 2.917], [-3.188, 0.0, 2.917], [-4.783, 2.761, 2.917], [0.0, 0.0, 2.917], [-1.594, 2.761, 2.917], [-9.557, 0.007, 4.877], [-11.142, 2.768, 4.881], [-6.379, 0.005, 4.872], [-7.965, 2.764, 4.884], [-3.184, 0.006, 4.876], [-4.778, 2.762, 4.859], [0.024, 0.011, 4.878], [-1.575, 2.764, 4.873], [-11.137, 4.605, 5.522], [0.024, 1.852, 5.521], [-7.971, 4.608, 5.517], [-9.556, 1.84, 5.528], [-4.789, 4.597, 5.486], [-6.365, 1.846, 5.507], [-1.572, 4.613, 5.483], [-3.182, 1.86, 5.491], [-1.562, 4.628, 7.429], [-3.179, 1.878, 7.445], [-6.343, 1.847, 7.465], [-7.969, 4.608, 7.478], [-11.121, 4.606, 7.488], [-9.546, 1.835, 7.499], [-12.713, 1.866, 7.494], [-4.798, 4.59, 7.432], [-3.198, 0.006, 7.98], [-4.77, 2.776, 8.135], [-6.368, 0.007, 8.089], [-1.576, 2.794, 8.064], [-12.716, 0.006, 8.091], [-7.938, 2.759, 8.094], [-11.109, 2.783, 8.158], [-9.544, 0.002, 8.169], [-3.221, 0.011, 9.874], [-1.568, 2.834, 10.025], [-4.756, 4.696, 10.755], [-7.894, 2.748, 10.026], [-12.694, 0.016, 10.041], [-6.37, 0.01, 10.04], [-9.524, 5.515, 10.166], [-11.068, 2.797, 10.166], [-4.742, 2.784, 10.173], [-1.616, 4.714, 10.604], [-3.112, 1.802, 10.616], [-12.707, 1.882, 10.627], [-6.336, 1.805, 10.776], [-7.894, 4.568, 10.721], [-9.458, 1.847, 10.785], [-11.135, 4.646, 10.873], [-2.262, 0.506, 12.609], [-0.52, 1.77, 12.849], [-8.171, 1.87, 12.862], [-7.7, 4.039, 13.052], [-11.328, 4.713, 13.396], [-1.056, 4.049, 13.704], [-11.601, 1.266, 14.112], [-5.752, 4.046, 14.09], [-4.956, 1.041, 13.674], [-8.801, 1.533, 14.991], [-9.293, 4.33, 15.295], [-2.659, 3.771, 15.644], [-2.929, 1.549, 15.598], [-6.582, 3.806, 16.119], [-6.906, 1.587, 16.141], [-0.176, 1.099, 16.497], [-0.771, 3.952, 16.765], [-3.82, 1.43, 17.603], [-4.463, 4.308, 17.717], [-10.435, 3.949, 17.72], [-10.698, 1.694, 17.891], [-1.633, 3.843, 18.779], [-1.938, 1.586, 18.774], [-7.95, 1.295, 18.629], [-8.549, 4.121, 18.864], [-11.547, 1.554, 19.917], [-12.135, 4.386, 20.177], [-5.434, 3.882, 20.114], [-5.701, 1.617, 20.081], [-9.407, 3.971, 20.887], [-9.681, 1.742, 21.06], [-2.936, 1.281, 21.183], [-3.551, 4.116, 21.265], [-6.579, 1.438, 22.092], [-7.224, 4.179, 22.404], [-0.432, 4.224, 22.67], [-0.736, 1.933, 22.724]]}}], "run_times": ["structure search with the learned potential PET-MAD (184 atoms): 1,155 s on 16 vCPUs (AMD EPYC).", "structure search with the learned potential PET-MAD (193 atoms): 803 s on 16 vCPUs (Intel Xeon).", "r²SCAN relaxation of a contact's cell in our DFT code (193 atoms): 383 s on 16 vCPUs (Intel Xeon).", "r²SCAN single point of a contact's cell in our DFT code (193 atoms): 98 s on 32 vCPUs (Intel Xeon).", "r²SCAN single point of the bulk semiconductor in our DFT code (4 atoms): 3 s on 16 vCPUs (AMD EPYC).", "r²SCAN single points of the bulk references in our DFT code, 2 runs (4 to 8 atoms): 4 to 13 s each on 8 vCPUs (AMD EPYC, Intel Xeon).", "r²SCAN single points of the bulk references in our DFT code, 4 runs (1 to 4 atoms): 5 to 7 s each on 16 vCPUs (AMD EPYC)."]}